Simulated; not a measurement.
{"formula": "Ta3Mo(PO4)6", "space_group": "R3", "property": "effective masses", "method": {"name": "r²SCAN+U without spin–orbit coupling or phonons, as the bare bands' conductivity masses, averaged over each edge's carriers at 300 K", "program": "The DFT code and BoltzTraP2 26.3.1"}, "notes": ["A carrier's mass is the harmonic mean over directions.", "The distance to the next band is the least at one k-point, among the states within 0.1 eV of the edge.", "A density-of-states mass is that of one band with both spins which would hold as many carriers.", "Spin–orbit coupling on its heavy atoms can change the masses markedly.", "The moments are held in their order, which a real crystal may have lost at 300 K. Another order, even of nearly the same energy, can halve or double a heavy mass.", "Values are capped at 50 mₑ. A heavier mass is only rough, and the interpolation's noise can make it far too light.", "These masses can depend strongly on the U, and with the same U two codes differed by a quarter in one of our tests. Real carriers in such a crystal may hop as small polarons, which are left out.", "Coordinates of k are in the reciprocal axes of the conventional cell.", "The remaining notes are on the crystal's structure and ground state.", "The gap in r²SCAN+U may be too narrow, but a U on Mo or W can also open a gap in a crystal that is really a metal.", "r²SCAN+U can choose the wrong magnetic order, or give one to a crystal that really has none."], "caution": "Some of these results are doubtful; see the notes after them.", "structure": {"cell": {"a": 8.672, "c": 22.375}, "sites": [["Ta", "3a", 0, 0, 0], ["Ta", "3a", 0, 0, 0.215], ["Ta", "3a", 0, 0, 0.4984], ["Mo", "3a", 0, 0, 0.7141], ["P", "9b", -0.0019, 0.2821, 0.6079], ["P", "9b", 0.0044, 0.7206, 0.1066], ["O", "9b", 0.0513, 0.8473, 0.0526], ["O", "9b", 0.0593, 0.8379, 0.7677], ["O", "9b", 0.0214, 0.195, 0.5511], ["O", "9b", -0.0043, 0.1867, 0.2621], ["O", "9b", 0.1491, 0.6601, 0.8298], ["O", "9b", 0.1727, 0.4445, 0.3273], ["O", "9b", 0.1604, 0.684, 0.1145], ["O", "9b", 0.1764, 0.4571, 0.6186]], "relaxed_in": "r²SCAN+U (U = 2.7 eV on Mo)", "starting_structure": "a guess, made by putting other elements into a known structure and scaling its cell"}, "values": {"electron_mass_mₑ": 6.3, "electron_masses_by_direction_mₑ": {"in the ab plane": 6.3, "along c": 6.4}, "electron_density_of_states_mass_mₑ": 7.5, "effective_density_of_conduction_states_at_300_K_per_cm3": 5.2e+20, "conduction_bottom_at": "zone-boundary point k = (0, 0, 1.5)", "distance_to_the_next_conduction_band_of_its_spin_eV": 0.0, "distance_to_the_conduction_bottom_of_the_other_spin_eV": 0.01, "hole_mass_mₑ": "over 50", "hole_masses_by_direction_mₑ": {"in the ab plane": "over 50", "along c": "over 50"}, "hole_density_of_states_mass_mₑ": 20, "effective_density_of_valence_states_at_300_K_per_cm3": 2.3e+21, "valence_top_at": "zone-boundary point k = (0, 0, 1.5)", "distance_to_the_next_valence_band_of_its_spin_eV": 0.0, "distance_to_the_valence_top_of_the_other_spin_eV": 1.86}, "ground_state": {"method": "r²SCAN+U", "program": "dft", "energy_above_hull_meV_per_atom": 0, "magnetic_order": "ferromagnetic", "kind_of_order_is_decided_in_this_method": false}, "notes_on_the_results": {"notes": ["Holes, whose edge lies at the zone-boundary point k = (0, 0, 1.5): 240 mₑ in the ab plane and 77 along c, with a harmonic mean of 140. Their density-of-states mass, that of one band with both spins which would hold as many carriers as all their valleys do, is 20.4 mₑ. At the edge's own wavevector, the next band of its spin lies 0.02 eV lower. Among the states within 0.1 eV of the edge, that vertical distance falls to zero. The other spin's edge lies about 1.86 eV lower.", "The remaining notes are on the crystal's structure and ground state.", "The magnetic order is undecided, since the lowest states are too close to rank with confidence. The spins lie 8.7 Å or more apart and hardly couple, so they would be paramagnetic at all but the lowest temperatures."], "on_the_method": {"known_error": "We have no test on magnets or on bands as narrow as its electrons' and holes', whose masses depend strongly on the functional and the U, and whose real carriers often hop as small polarons."}}, "run_times": {"this_property": ["r²SCAN+U single point with band energies, 6 runs (34 atoms, 98 k-points, spin-polarised): from 33 s (bands at 1 k-point) to 5.2 min (bands at 320 k-points) on 16 vCPUs (AMD EPYC), summing to 16 min.", "BoltzTraP2, band interpolation and Boltzmann transport (34 atoms, 15 bands, 208 irreducible k-points): 5 s on 4 vCPUs (Intel Xeon).", "Together these used 4.2 vCPU-hours."]}}